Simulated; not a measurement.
{"formula": "Ni15O28", "space_group": "P-1", "property": "relaxed structure and formation energy", "method": {"name": "r²SCAN+U (U = 2.4 eV on Ni)", "program": "dft", "known_error": "On oxides and halides with a U in our tests, it missed measured formation enthalpies by 0.03 eV per atom and volumes by 1% on average."}, "notes": ["A learned potential took the relaxation's first steps, and DFT finished it. No distortion of lower symmetry was looked for, except any that an order of spins or orbitals brings, so the crystal may be unstable against one.", "The hull is built from a list of measured and predicted phases of these elements, in the same method. Most of those were relaxed by a learned potential and then loosely by DFT, which in a few left the potential's cell as it was.", "The energies of the metals with a U, and of O₂, F₂ and Cl₂, each have a shift that is fitted to measured formation enthalpies.", "A label such as Ni1 counts that element's sites, in the structure's order.", "The formation energy is relative to Ni's fitted energy and O₂'s fitted energy.", "Our list of phases has no other structure of this formula, so none was compared.", "In our tests on oxides of divalent Mn or Ni, the gap in r²SCAN with a U was mostly too narrow, by up to 1.8 eV.", "r²SCAN+U can choose the wrong magnetic order, or give one to a crystal that really has none.", "With a U, an order of the d orbitals can distort a crystal far more than it really does."], "caution": "Some of these results are doubtful; see the notes after them.", "structure": {"cell": {"a": 8.083, "b": 9.728, "c": 12.803, "alpha": 95.6, "beta": 92.65, "gamma": 115.28}, "sites": [["Ni", "1a", 0, 0, 0], ["Ni", "1b", 0, 0, 0.5], ["Ni", "1c", 0, 0.5, 0], ["Ni", "1e", 0.5, 0.5, 0], ["Ni", "1f", 0.5, 0, 0.5], ["Ni", "1h", 0.5, 0.5, 0.5], ["Ni", "2i", 0.0712, 0.6451, 0.7153], ["Ni", "2i", 0.0721, 0.6445, 0.2172], ["Ni", "2i", 0.1405, 0.2827, 0.926], ["Ni", "2i", 0.1421, 0.2851, 0.429], ["Ni", "2i", 0.216, 0.9308, 0.6434], ["Ni", "2i", 0.2181, 0.9298, 0.1409], ["Ni", "2i", 0.2839, 0.5694, 0.3577], ["Ni", "2i", 0.2851, 0.5704, 0.8573], ["Ni", "2i", 0.3577, 0.2175, 0.5731], ["Ni", "2i", 0.359, 0.2154, 0.0682], ["Ni", "2i", 0.427, 0.8573, 0.7887], ["Ni", "2i", 0.4288, 0.8543, 0.2836], ["O", "2i", 0.0169, 0.0767, 0.8714], ["O", "2i", 0.0184, 0.0806, 0.3718], ["O", "2i", 0.0467, 0.5593, 0.8453], ["O", "2i", 0.0504, 0.562, 0.3432], ["O", "2i", 0.0918, 0.7169, 0.0864], ["O", "2i", 0.0941, 0.7231, 0.5877], ["O", "2i", 0.1209, 0.2058, 0.0548], ["O", "2i", 0.1251, 0.2076, 0.5573], ["O", "2i", 0.1612, 0.3625, 0.7971], ["O", "2i", 0.1653, 0.3661, 0.3011], ["O", "2i", 0.1908, 0.85, 0.7699], ["O", "2i", 0.1965, 0.8498, 0.2709], ["O", "2i", 0.2353, 0.0076, 0.013], ["O", "2i", 0.2374, 0.4868, 0.9833], ["O", "2i", 0.2593, 0.0126, 0.516], ["O", "2i", 0.2651, 0.4915, 0.4855], ["O", "2i", 0.3046, 0.6483, 0.2286], ["O", "2i", 0.3051, 0.6514, 0.7313], ["O", "2i", 0.3355, 0.1367, 0.7009], ["O", "2i", 0.3359, 0.1331, 0.1947], ["O", "2i", 0.3728, 0.2941, 0.9406], ["O", "2i", 0.3773, 0.2943, 0.4443], ["O", "2i", 0.4045, 0.7674, 0.9252], ["O", "2i", 0.4086, 0.7788, 0.4144], ["O", "2i", 0.4505, 0.9342, 0.1577], ["O", "2i", 0.4545, 0.9475, 0.6475], ["O", "2i", 0.4805, 0.4232, 0.6287], ["O", "2i", 0.4828, 0.4193, 0.1277]], "relaxed_in": "r²SCAN+U (U = 2.4 eV on Ni)", "before_relaxation": {"source": "a guess, made by putting other elements into another crystal's structure, and relaxing or resizing it with learned potentials", "space_group": "P-1", "cell": {"a": 7.531, "b": 8.047, "c": 8.508, "alpha": 105, "beta": 106.03, "gamma": 103.15}, "sites": [["Ni", "1a", 0, 0, 0], ["Ni", "1c", 0, 0.5, 0], ["Ni", "1f", 0.5, 0, 0.5], ["Ni", "2i", 0.0731, 0.7135, 0.7847], ["Ni", "2i", 0.1409, 0.4263, 0.5708], ["Ni", "2i", 0.2139, 0.1425, 0.3552], ["Ni", "2i", 0.2881, 0.8572, 0.1427], ["Ni", "2i", 0.3609, 0.572, 0.9275], ["Ni", "2i", 0.4298, 0.2874, 0.712], ["O", "2i", 0.0265, 0.7464, 0.9938], ["O", "2i", 0.0473, 0.9371, 0.7921], ["O", "2i", 0.0954, 0.4858, 0.7879], ["O", "2i", 0.119, 0.6554, 0.5766], ["O", "2i", 0.1701, 0.201, 0.5665], ["O", "2i", 0.188, 0.3715, 0.3638], ["O", "2i", 0.2393, 0.9155, 0.3502], ["O", "2i", 0.2604, 0.0799, 0.1463], ["O", "2i", 0.3012, 0.6236, 0.1316], ["O", "2i", 0.334, 0.7989, 0.9329], ["O", "2i", 0.3828, 0.3445, 0.922], ["O", "2i", 0.4031, 0.5139, 0.7184], ["O", "2i", 0.4534, 0.06, 0.7088], ["O", "2i", 0.4751, 0.2268, 0.5035]]}}, "values": {"formation_energy_eV_per_atom": -0.732, "energy_above_hull_meV_per_atom": 139, "band_gap_eV": 0.65, "density_g_per_cm3": 4.89, "volume_Å3_per_atom": 10.48, "magnetic_order": "ferrimagnetic", "kind_of_order_is_decided_in_this_method": false, "net_moment_μB_per_formula_unit": 1.0, "dimensions_of_bonding": 3, "is_polar": false, "nearest_neighbours_Å": {"Ni–O": 1.83}, "neighbours": {"Ni1, Ni6, Ni7, Ni8, Ni9, Ni10, Ni11, Ni12, Ni13, Ni14, Ni15, Ni16 and Ni18": "6 O at 1.83 to 1.91 Å [NiO₆ octahedron, angles 81 to 99°]", "Ni2, Ni4 and Ni17": "6 O at 1.87 to 2.07 Å [NiO₆ octahedron, uneven bonds, angles 81 to 99°]", "Ni3 and Ni5": "6 O at 2.00 to 2.12 Å [NiO₆ octahedron, angles 79 to 101°]", "O1, O2, O4, O6, O7, O8, O9, O10, O11, O12, O13, O16, O17, O18, O19, O20, O21, O22, O25, O27 and O28": "3 Ni at 1.83 to 1.89 Å", "O3, O5, O14, O15, O24 and O26": "4 Ni at 1.85 to 2.12 Å", "O23": "3 Ni (2 at 1.84 and 1 at 2.01 Å)"}, "shortest_distances_of_other_pairs_Å": {"Ni–Ni": 2.76}, "lowest_mixture_of_other_formulas": [{"formula": "Ni7O8", "space_group": "Fm-3m", "share_of_atoms": 0.748, "formation_energy_eV_per_atom": -1.166, "structure_is_from": "our own calculations"}, {"formula": "O2", "share_of_atoms": 0.253}], "energy_above_that_mixture_meV_per_atom": 139}, "notes_on_the_results": {"notes": ["As its structure relaxed, its spins took another pattern, or gathered on other atoms, than in any order that was first compared. In most such crystals with a gap, another of our runs found a state with parallel spins that lay nearly as low, or lower. So its lead over parallel spins may not measure their coupling, and the kind of order isn't decided.", "The crystal's relaxation began in space group P-1 with 43 atoms in the primitive cell, and didn't keep that symmetry.", "The relaxed crystal is itself among the listed phases, one built by analogy with a form of Co₁₅O₂₈.", "Against the structure on which the magnetic orders were first compared, the lowest one's relaxation strains the crystal by up to 1.1% and shifts atoms by up to 0.13 Å.", "Occupations of the d shells' natural orbitals, out of 1 for each spin, with U = 2.4 eV on Ni: Ni2, majority 0.99 × 4, 0.60 and minority 0.99 × 3, 0.38, 0.25; Ni4, majority 0.99 × 4, 0.60 and minority 0.99 × 3, 0.38, 0.23; Ni5, majority 1.00 × 2, 0.99, 0.98 × 2 and minority 0.99 × 3, 0.19, 0.12; Ni3, majority 1.00 × 2, 0.99, 0.98 × 2 and minority 1.00, 0.99 × 2, 0.18, 0.11. Other sites are left out.", "The electrons with a U may settle in several states, and this is the lowest that a search found in this cell. The orbitals with a U have less symmetry than the starting structure, and the atoms were free to follow.", "Whether the band gap is direct is left open, since the calculated cell is nearly 28 copies of a smaller one, whose bands it folds together."]}, "run_times": {"relaxation_and_ground_state": ["The learned potential PET-OMat, first guess at the structure, which DFT may not use (43 atoms): 13 s on 4 vCPUs (AMD EPYC).", "r²SCAN+U single point, 35 runs: from 96 s (43 atoms, 80 k-points, spin-polarised, light settings) to 42 min (86 atoms, 40 k-points, spin-polarised, light settings) on 16 vCPUs, summing to 4.5 h.", "r²SCAN+U single point, 5 runs (spin-polarised): from 4.5 min (43 atoms, 252 k-points) to 60 min (86 atoms, 126 k-points) on 32 vCPUs, summing to 2.0 h.", "r²SCAN+U search for the lowest filling of the orbitals, 3 runs (spin-polarised, light settings): from 46 s (86 atoms, 4 k-points) to 20 min (43 atoms, 8 k-points) on 16 vCPUs (AMD EPYC), summing to 25 min.", "r²SCAN+U relaxation, 4 runs (spin-polarised): from 21 min (43 atoms, 100 k-points, 6 steps) to 1.9 h (86 atoms, 24 k-points, 8 steps) on 16 vCPUs, summing to 3.5 h.", "r²SCAN+U relaxation (86 atoms, 60 k-points, spin-polarised, 14 steps): 1.7 h on 32 vCPUs (AMD EPYC).", "r²SCAN+U single point with band energies, 3 runs (86 atoms, 126 k-points, spin-polarised): from 69 min (bands at 30 k-points) to 72 min (bands at 45 k-points) on 32 vCPUs (AMD EPYC), summing to 3.5 h.", "Together these used 364 vCPU-hours."]}}